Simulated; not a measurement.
{"formula": "ErIrSn", "space_group": "P-62m", "property": "surface energy and work function", "of": {"face": "(1 1 -2 1)", "terminations": ["IrSn, with Er at 0.48 Å beneath it as cut", "2 Ir, with 2 Er at 0.26 Å beneath it as cut"]}, "method": {"name": "r²SCAN on a slab", "program": "our DFT code", "known_error": "In our r²SCAN tests, work functions were 0.2 eV too low on average and up to 0.7 (37 faces of 16 crystals), and five elements' mean surface energies within 21% of measurement; compounds' are untested."}, "notes": ["The surface stress is rough: in our test on one face of a metal, it went from 0.8 to 1.9 N/m with the mesh and the thickness.", "The cut breaks 13.0 Er–Sn (3.14 to 3.27 Å), 10.1 Er–Ir (2.97 to 3.01 Å), 7.2 Ir–Sn (2.74 to 2.79 Å) and 2.9 Sn–Sn (3.38 Å) bonds per nm², for the two new faces together.", "The slab's two sides differ, so its energy and stress are their means, and any pair of numbers is in the order of the terminations.", "The slab is bare and stoichiometric. A learned potential (PET-OMat) chose its cut and starting positions, from which r²SCAN relaxed it, with its middle held. A reconstruction may have been missed, and no other thickness was tried.", "The values leave out spin–orbit coupling.", "The remaining notes are on the crystal's structure and ground state.", "Er is calculated as trivalent, with its 4f electrons held in the core, so their moment and levels are left out. Its PAW file is pslibrary's, regenerated with an added f projector that was set by agreement with VASP.", "The ground state's values with spin–orbit coupling are our DFT code's without it, plus the changes that VASP finds in r²SCAN, since our DFT code can't add it with our PAW files that hold 4f electrons in the core."], "caution": "The crystal's structure or ground state is in some doubt; see the notes after the results.", "values": {"mean_surface_energy_J_per_m2": 1.28, "work_function_eV": [4.23, 3.95], "mean_tensile_surface_stress_averaged_over_directions_N_per_m": 1.7, "outer_atoms_move_out_from_slab_middle_A": [{"Ir": -0.18, "Sn": 0.12}, {"Ir": -0.29}]}, "structure": {"cell": {"a": 7.452, "c": 3.853}, "sites": [["Er", "3f", 0.4044, 0, 0], ["Ir", "1a", 0, 0, 0], ["Ir", "2d", "1/3", "2/3", 0.5], ["Sn", "3g", 0.7379, 0, 0.5]], "relaxed_in": "r²SCAN", "starting_structure": "a calculated one from the Materials Project", "slab": {"atoms": 36, "thickness_A": 10.7, "surface_cell": {"a": 8.39, "b": 8.39, "gamma": 100.6}}}, "ground_state": {"method": "r²SCAN", "program": "our DFT code", "energy_above_hull_meV_per_atom": 0, "magnetic_order_without_4f_moments": "none"}, "notes_on_the_results": {"notes": ["The remaining notes are on the crystal's structure and ground state.", "Learned potentials relaxed some other structures of this formula and put them higher, and DFT didn't calculate them, so one may still be lower."]}, "run_times": {"this_property": ["The learned potential PET-OMat, first guess at the structure, which DFT may not use (9 atoms): 7 s on 4 vCPUs (AMD EPYC).", "The learned potential PET-OMat, screening and relaxations of candidate slabs, 3 runs (at most 112 atoms): from 28 s (1 face) to 2.9 min (11 faces) on 16 vCPUs, summing to 4.0 min.", "Our DFT code, r²SCAN relaxation in a fixed cell, 3 runs (cell with vacuum): from 35 s (27 atoms, 25 k-points, 5 steps) to 93 s (36 atoms, 25 k-points, 6 steps) on 16 vCPUs (AMD EPYC), summing to 2.8 min.", "Our DFT code, r²SCAN single point, 3 runs (cell with vacuum): from 35 s (18 atoms, 120 k-points) to 69 s (36 atoms, 49 k-points) on 16 vCPUs (AMD EPYC), summing to 2.3 min.", "Our DFT code, r²SCAN single point, 3 runs (9 atoms): from 38 s (1,088 k-points) to 2.5 min (1,225 k-points) on 4 vCPUs (AMD EPYC), summing to 5.1 min.", "Together these used 2.8 vCPU-hours.", "These runs were for 3 cuts of its faces together."]}}